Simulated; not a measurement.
{"formula": "BiMg2InO6", "space_group": "R3", "property": "effective masses", "method": {"name": "r²SCAN without spin–orbit coupling or phonons, as the bare bands' conductivity masses, averaged over each edge's carriers at 300 K", "program": "The DFT code and BoltzTraP2 26.3.1", "known_error": "We have no test on bands as narrow as its holes', whose masses depend strongly on the functional, and whose real carriers often hop as small polarons, while in our tests the electrons' masses of 12 semiconductors were 8% off HSE06's."}, "notes": ["A carrier's mass is the harmonic mean over directions.", "The distance to the next band is the least at one k-point, among the states within 0.1 eV of the edge.", "Spin–orbit coupling on its heavy atoms can change the masses markedly.", "Coordinates of k are in the reciprocal axes of the conventional cell.", "The remaining notes are on the crystal's structure and ground state.", "The gap of an oxide of Zn, Cd, In or tetravalent Sn in r²SCAN is often half the real one."], "structure": {"cell": {"a": 5.339, "c": 14.292}, "sites": [["Bi", "3a", 0, 0, 0], ["Mg", "3a", 0, 0, 0.2075], ["Mg", "3a", 0, 0, 0.7063], ["In", "3a", 0, 0, 0.4935], ["O", "9b", 0.0332, 0.3615, 0.2709], ["O", "9b", 0.0457, 0.6826, 0.7693]], "relaxed_in": "r²SCAN", "starting_structure": "a calculated one from the Alexandria database"}, "values": {"electron_mass_mₑ": 0.37, "electron_masses_by_direction_mₑ": {"in the ab plane": 0.37, "along c": 0.38}, "electron_density_of_states_mass_mₑ": 0.36, "effective_density_of_conduction_states_at_300_K_per_cm3": 5.3e+18, "conduction_bottom_at": "Γ", "distance_to_the_next_conduction_band_eV": 4.06, "hole_mass_mₑ": 3.6, "hole_masses_by_direction_mₑ": {"in the ab plane": 3.7, "along c": 3.6}, "hole_density_of_states_mass_mₑ": 14, "effective_density_of_valence_states_at_300_K_per_cm3": 1.3e+21, "valence_top_at": "near k = (0.21, 0.14, 0.17)", "distance_to_the_next_valence_band_eV": 0.0}, "ground_state": {"method": "r²SCAN", "program": "dft", "energy_above_hull_meV_per_atom": 0, "magnetic_order": "none"}, "run_times": {"this_property": ["r²SCAN single point with band energies, 2 runs (10 atoms, 98 k-points): 8 s (bands at 1 k-point) and 14 s (bands at 78 k-points) on 4 vCPUs (AMD EPYC).", "r²SCAN single point with band energies, 4 runs (10 atoms, 98 k-points): from 11 s (bands at 261 k-points) to 15 s (bands at 320 k-points) on 16 vCPUs (AMD EPYC), summing to 52 s.", "BoltzTraP2, band interpolation and Boltzmann transport (10 atoms, 6 bands, 588 irreducible k-points): 9 s on 4 vCPUs (AMD EPYC).", "Together these used 16 vCPU-minutes."]}}